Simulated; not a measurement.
{"formula": "CaN2F2", "space_group": "C2/m", "property": "surface energy and band edges", "of": {"face": "(0 0 1)", "terminations": ["F, with Ca at 0.93 Å beneath it as cut", "N, with N at 0.94 Å beneath it as cut"]}, "method": {"name": "r²SCAN+rVV10 on a slab, with HSE06 for the band edges that are marked so", "program": "dft", "known_error": "In our tests on ten faces, ionisation energies were on average 0.4 eV off in HSE06 and 0.8 in r²SCAN, and up to 1.1 and 1.7 too low (MgO), and seven faces' affinities 0.3 and 0.4 eV off on average, and up to 0.9 and 1.2; the surface energy is untested."}, "notes": ["Layers, chains or molecules can stay where the learned potential left them, with forces under the limit, so the outer atoms' moves are unsure.", "The cut breaks no bond between nearest neighbours.", "The slab's two sides differ, so its energy and stress are their means, and any pair of numbers is in the order of the terminations.", "The slab is bare and stoichiometric. A learned potential (PET-OMat) chose its cut and starting positions, from which r²SCAN+rVV10 relaxed it, with its middle held. A reconstruction may have been missed.", "The remaining notes are on the crystal's structure and ground state.", "The gap in r²SCAN+rVV10 is typically 20 to 30% too narrow, by our tests."], "caution": "Some of these results are doubtful; see the notes after them.", "values": {"mean_surface_energy_J_per_m2": 0.074, "cleavage_energy_meV_per_A2": 9.2, "ionisation_energy_eV": [9.23, 9.19], "electron_affinity_eV": [2.58, 2.54], "ionisation_energy_hse06_eV": [10.3, 10.27], "electron_affinity_hse06_eV": [1.85, 1.81], "mean_tensile_surface_stress_averaged_over_directions_N_per_m": 0.0, "outer_atoms_move_out_from_slab_middle_A": [{"F": 0.02}, {"N": 0.06}]}, "structure": {"cell": {"a": 6.192, "b": 3.591, "c": 7.591, "beta": 99.43}, "sites": [["Ca", "2a", 0, 0, 0], ["N", "4i", 0.4417, 0, 0.4375], ["F", "4i", 0.3088, 0, 0.8754]], "relaxed_in": "r²SCAN+rVV10", "starting_structure": "a calculated one from the Alexandria database", "slab": {"atoms": 15, "thickness_A": 22.5, "surface_cell": {"a": 3.59, "b": 3.58, "gamma": 59.9}}}, "ground_state": {"method": "r²SCAN+rVV10", "program": "dft", "energy_above_hull_meV_per_atom": 123, "magnetic_order": "none"}, "notes_on_the_results": {"notes": ["The gap is wider than any in our tests, so the band edges may be off by more than in those."]}, "run_times": {"this_property": ["The learned potential PET-OMat, first guess at the structure, which DFT may not use (5 atoms): 10 s on 4 vCPUs (AMD EPYC).", "The learned potential PET-OMat, screening and relaxations of candidate slabs, 2 runs (at most 128 atoms): 3.5 min (1 face) and 7.3 min (15 faces) on 16 vCPUs (AMD EPYC).", "r²SCAN+rVV10 single point, 7 runs: from 5 s (5 atoms, 144 k-points) to 37 s (35 atoms, 4 k-points, cell with vacuum) on 4 vCPUs (Intel Xeon), summing to 2.1 min.", "r²SCAN+rVV10 single point, 2 runs (12 k-points, cell with vacuum): 17 s (35 atoms) and 23 s (50 atoms) on 16 vCPUs (Intel Xeon).", "r²SCAN+rVV10 relaxation in a fixed cell (10 atoms, 25 k-points, cell with vacuum, 8 steps): 16 s on 4 vCPUs (Intel Xeon).", "r²SCAN+rVV10 relaxation in a fixed cell, 3 runs (cell with vacuum): from 8 s (15 atoms, 25 k-points, 2 steps) to 52 s (35 atoms, 10 k-points, 12 steps) on 16 vCPUs (Intel Xeon), summing to 1.7 min.", "r²SCAN+rVV10 single point with band energies, 2 runs (cell with vacuum): 17 s (15 atoms, 36 k-points, bands at 43 k-points) and 89 s (50 atoms, 12 k-points, bands at 23 k-points) on 16 vCPUs (Intel Xeon).", "r²SCAN+rVV10 single point with band energies, 2 runs (5 atoms, bands at 1 k-point): 4 s (81 k-points) and 4 s (100 k-points) on 4 vCPUs (Intel Xeon).", "HSE06 single point with band energies (5 atoms, 81 k-points, bands at 5 k-points): 11 s on 16 vCPUs (Intel Xeon).", "HSE06 single point, 2 runs (cell with vacuum): 11 s (10 atoms, 16 k-points) and 35 s (35 atoms, 4 k-points) on 16 vCPUs (Intel Xeon).", "Together these used 4.4 vCPU-hours.", "These runs were for 2 cuts of its faces together."]}}